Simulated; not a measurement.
{"series": "A vacancy on O's site in different crystals, at a charge of 0, as a scatterer of heat", "what_changes": "the host, in order of its own conductivity", "about": "These values are gathered from the members' own records, and the series may have further members that aren't given here. A pair of members is compared in the methods that have both. The methods disagree on it if two put it in opposite orders, each by more than any stated margin, and it's otherwise too close to tell if one is within that margin. Signs are counted likewise. A percentage is null where the mean size is within the margin. Agreement between methods doesn't show that they're right.", "quantities": [{"quantity": "the thermal resistivity that 1e20 defects per cm³ add at 300 K, in m K/kW", "methods_and_checks": ["Each value is from VASP's force constants in that method, our T-matrix for one defect, and phono3py's Boltzmann equation, with our own sum over the three lowest branches. HSE06 and PBEsol take part of their force constants from r²SCAN, so the three aren't independent. Scattering by free carriers is left out, and for dopants that give them the measured added resistivity is typically four times r²SCAN's. For other impurities r²SCAN's is typically off by a factor of 1.6, either way. Both missed our pass mark of 1.5. Defects nearly always lower the conductivity, so the tally of signs says little here."], "members": [{"member": "monoclinic ZrO2, at 4e (0.0506, 0.7425, 0.5215)", "r²SCAN": 4.23, "HSE06": 3.94, "PBEsol": 4.04}, {"member": "monoclinic ZrO2, at 4e (0.4302, 0.1654, 0.6567)", "r²SCAN": 10.6, "HSE06": 10.0, "PBEsol": 10.4}, {"member": "In2O3", "r²SCAN": 30.5, "HSE06": 28.2, "PBEsol": 36.3}, {"member": "monoclinic HfO2, at 4e (0.0523, 0.7422, 0.5209)", "r²SCAN": 4.58, "HSE06": 4.46, "PBEsol": 4.57}, {"member": "monoclinic HfO2, at 4e (0.4295, 0.1655, 0.6568)", "r²SCAN": 10.2, "HSE06": 10.0, "PBEsol": 10.5}, {"member": "α-Ga2O3", "r²SCAN": 8.15, "HSE06": 8.08, "PBEsol": 8.67}, {"member": "β-Ga2O3, at 4i (0.1647, 0, 0.6094)", "r²SCAN": 13.2, "HSE06": 12.2, "PBEsol": 15.0}, {"member": "β-Ga2O3, at 4i (0.1733, 0, 0.0629)", "r²SCAN": 11.6, "HSE06": 11.0, "PBEsol": 12.4}, {"member": "β-Ga2O3, at 4i (0.4963, 0, 0.7561)", "r²SCAN": 6.14, "HSE06": 5.89, "PBEsol": 6.7}, {"member": "ordered InGaZnO4, at 3a (0, 0, 0.0973)", "r²SCAN": 6.06, "HSE06": 5.99, "PBEsol": 6.68}, {"member": "ordered InGaZnO4, at 3a (0, 0, 0.3548)", "r²SCAN": 10.5, "HSE06": 9.64, "PBEsol": 13.4}, {"member": "ordered InGaZnO4, at 3a (0, 0, 0.507)", "r²SCAN": 15.9, "HSE06": 14.8, "PBEsol": 18.9}, {"member": "ordered InGaZnO4, at 3a (0, 0, 0.9232)", "r²SCAN": 16.2, "HSE06": 15.3, "PBEsol": 20.0}, {"member": "Al2O3", "r²SCAN": 2.96, "HSE06": 3.0, "PBEsol": 3.16}, {"member": "ZnO", "r²SCAN": 10.3, "HSE06": 9.7, "PBEsol": 10.5}, {"member": "SnO2", "r²SCAN": 13.9, "HSE06": 13.8, "PBEsol": 18.5}, {"member": "MgO", "r²SCAN": 1.58, "HSE06": 1.6, "PBEsol": 1.74}, {"member": "rutile GeO2", "r²SCAN": 8.4, "HSE06": 8.14, "PBEsol": 10.3}, {"member": "BeO", "r²SCAN": 1.66, "HSE06": 1.5, "PBEsol": 1.46}], "agreement": {"all methods": {"on_each_member's_sign": {"agree": 19, "disagree": 0}, "on_each_pair's_order": {"agree": 162, "disagree": 9}}, "HSE06 against r²SCAN": {"on_each_member's_sign": {"agree": 19, "disagree": 0}, "on_each_pair's_order": {"agree": 165, "disagree": 5, "too_close_to_tell": 1}, "mean_difference": -0.496, "mean_absolute_difference_as_percent_of_the_mean_size": 5.1, "mean_absolute_difference_in_changes_between_members_as_percent_of_their_mean_size": 8.1}, "PBEsol against r²SCAN": {"on_each_member's_sign": {"agree": 19, "disagree": 0}, "on_each_pair's_order": {"agree": 165, "disagree": 5, "too_close_to_tell": 1}, "mean_difference": 1.4, "mean_absolute_difference_as_percent_of_the_mean_size": 14.9, "mean_absolute_difference_in_changes_between_members_as_percent_of_their_mean_size": 27.0}}}, {"quantity": "the fall in the conductivity, as a mean over directions, at 300 K with 1e20 defects per cm³, in per cent", "methods_and_checks": ["Each value is from VASP's force constants in that method, our T-matrix for one defect, and phono3py's Boltzmann equation, with our own sum over the three lowest branches. HSE06 and PBEsol take part of their force constants from r²SCAN, so the three aren't independent. Scattering by free carriers is left out, and for dopants that give them the measured added resistivity is typically four times r²SCAN's. For other impurities r²SCAN's is typically off by a factor of 1.6, either way. Both missed our pass mark of 1.5. Defects nearly always lower the conductivity, so the tally of signs says little here."], "members": [{"member": "monoclinic ZrO2, at 4e (0.0506, 0.7425, 0.5215)", "r²SCAN": 4.4, "HSE06": 4.0, "PBEsol": 4.2}, {"member": "monoclinic ZrO2, at 4e (0.4302, 0.1654, 0.6567)", "r²SCAN": 10.3, "HSE06": 9.7, "PBEsol": 10.1}, {"member": "In2O3", "r²SCAN": 28.2, "HSE06": 25.7, "PBEsol": 30.7}, {"member": "monoclinic HfO2, at 4e (0.0523, 0.7422, 0.5209)", "r²SCAN": 5.6, "HSE06": 5.5, "PBEsol": 5.7}, {"member": "monoclinic HfO2, at 4e (0.4295, 0.1655, 0.6568)", "r²SCAN": 11.8, "HSE06": 11.6, "PBEsol": 12.2}, {"member": "α-Ga2O3", "r²SCAN": 11.6, "HSE06": 10.5, "PBEsol": 11.6}, {"member": "β-Ga2O3, at 4i (0.1647, 0, 0.6094)", "r²SCAN": 20.1, "HSE06": 16.7, "PBEsol": 20.5}, {"member": "β-Ga2O3, at 4i (0.1733, 0, 0.0629)", "r²SCAN": 18.1, "HSE06": 15.3, "PBEsol": 17.6}, {"member": "β-Ga2O3, at 4i (0.4963, 0, 0.7561)", "r²SCAN": 10.5, "HSE06": 8.8, "PBEsol": 10.3}, {"member": "ordered InGaZnO4, at 3a (0, 0, 0.0973)", "r²SCAN": 13.0, "HSE06": 13.2, "PBEsol": 13.5}, {"member": "ordered InGaZnO4, at 3a (0, 0, 0.3548)", "r²SCAN": 20.6, "HSE06": 19.7, "PBEsol": 23.8}, {"member": "ordered InGaZnO4, at 3a (0, 0, 0.507)", "r²SCAN": 28.1, "HSE06": 27.3, "PBEsol": 30.6}, {"member": "ordered InGaZnO4, at 3a (0, 0, 0.9232)", "r²SCAN": 28.5, "HSE06": 28.1, "PBEsol": 31.8}, {"member": "Al2O3", "r²SCAN": 10.3, "HSE06": 9.9, "PBEsol": 10.2}, {"member": "ZnO", "r²SCAN": 32.0, "HSE06": 33.3, "PBEsol": 31.6}, {"member": "SnO2", "r²SCAN": 39.6, "HSE06": 39.9, "PBEsol": 41.7}, {"member": "MgO", "r²SCAN": 7.4, "HSE06": 7.6, "PBEsol": 8.1}, {"member": "rutile GeO2", "r²SCAN": 30.9, "HSE06": 29.6, "PBEsol": 31.6}, {"member": "BeO", "r²SCAN": 36.6, "HSE06": 36.1, "PBEsol": 34.8}], "agreement": {"margin": 1.0, "all methods": {"on_each_member's_sign": {"agree": 19, "disagree": 0}, "on_each_pair's_order": {"agree": 154, "disagree": 0, "too_close_to_tell": 17}}, "HSE06 against r²SCAN": {"on_each_member's_sign": {"agree": 19, "disagree": 0}, "on_each_pair's_order": {"agree": 161, "disagree": 0, "too_close_to_tell": 10}, "mean_difference": -0.795, "mean_absolute_difference_as_percent_of_the_mean_size": 5.2, "mean_absolute_difference_in_changes_between_members_as_percent_of_their_mean_size": 10.0}, "PBEsol against r²SCAN": {"on_each_member's_sign": {"agree": 19, "disagree": 0}, "on_each_pair's_order": {"agree": 156, "disagree": 0, "too_close_to_tell": 15}, "mean_difference": 0.684, "mean_absolute_difference_as_percent_of_the_mean_size": 5.4, "mean_absolute_difference_in_changes_between_members_as_percent_of_their_mean_size": 11.9}}}]}